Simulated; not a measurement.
{"formula": "Cs3Bi2Br9", "space_group": "P-3m1", "property": "surface energy and band edges", "of": {"face": "(1 0 -1 0)", "termination": "half a plane of CsBr, with 2 Br at 1.12 Å beneath it as cut"}, "method": {"name": "r²SCAN+rVV10 on a slab, with HSE06 for the band edges that are marked so", "program": "dft", "known_error": "In our tests on ten faces, ionisation energies were on average 0.4 eV off in HSE06 and 0.8 in r²SCAN, and up to 1.1 and 1.7 too low (MgO), and seven faces' affinities 0.3 and 0.4 eV off on average, and up to 0.9 and 1.2; the surface energy is untested."}, "notes": ["The cut leaves half of one plane on each side, and a face that ends in a whole plane can have very different values.", "The cut breaks 12.9 Cs–Br (3.95 to 4.02 Å) and 1.3 Bi–Br (2.96 Å) bonds per nm², for the two new faces together.", "The slab is bare and stoichiometric. A learned potential (PET-OMat) chose its cut and starting positions, from which r²SCAN+rVV10 relaxed it, with its middle held. A reconstruction may have been missed.", "The remaining notes are on the crystal's structure and ground state.", "Without spin–orbit coupling, the gap in r²SCAN+rVV10 of a compound of Pb, Bi or Po can be far wider than the real one, as it is in PbTe and Bi₂Te₃.", "With spin–orbit coupling a gap in r²SCAN+rVV10 is usually too narrow, so it needn't be nearer the real one than the gap without."], "values": {"surface_energy_J_per_m2": 0.18, "ionisation_energy_eV": 6.12, "electron_affinity_eV": 3.37, "ionisation_energy_hse06_eV": 6.37, "electron_affinity_hse06_eV": 3.24, "gap_at_face_eV": 2.76, "tensile_surface_stress_averaged_over_directions_N_per_m": 0.0, "outer_atoms_move_out_from_slab_middle_A": {"Br": -0.03, "Cs": -0.38}}, "structure": {"cell": {"a": 7.896, "c": 9.795}, "sites": [["Cs", "1a", 0, 0, 0], ["Cs", "2d", "1/3", "2/3", 0.3359], ["Bi", "2d", "1/3", "2/3", 0.8067], ["Br", "3e", 0.5, 0, 0], ["Br", "6i", 0.1638, 0.8362, 0.6591]], "relaxed_in": "r²SCAN+rVV10", "starting_structure": "a calculated one from the Materials Project", "slab": {"atoms": 84, "thickness_A": 20.5, "surface_cell": {"a": 7.9, "b": 19.59, "gamma": 90.0}}}, "ground_state": {"method": "r²SCAN+rVV10", "program": "dft", "energy_above_hull_meV_per_atom": 0, "magnetic_order": "none"}, "notes_on_the_results": {"notes": ["The values leave out spin–orbit coupling, which takes the crystal's gap from 2.76 to 1.91 eV, and can move both band edges.", "Another cut of this face gives 0.18 J/m², as the mean of its two sides.", "The remaining notes are on the crystal's structure and ground state.", "The crystal's relaxation began in space group C2/c with 28 atoms in the primitive cell, and ended within 0.03 Å of the higher symmetry of space group P-3m1."]}, "run_times": {"this_property": ["The learned potential PET-OMat, first guess at the structure, which DFT may not use (14 atoms): 7 s on 4 vCPUs (Intel Xeon).", "The learned potential PET-OMat, screening and relaxations of candidate slabs, 3 runs (at most 128 atoms): from 2.4 min (1 face) to 7.9 min (13 faces) on 16 vCPUs (AMD EPYC), summing to 13 min.", "r²SCAN+rVV10 relaxation in a fixed cell, 8 runs (cell with vacuum): from 15 s (42 atoms, 9 k-points, 2 steps) to 85 s (84 atoms, 3 k-points, 6 steps) on 16 vCPUs (AMD EPYC), summing to 5.0 min.", "r²SCAN+rVV10 single point, 7 runs: from 8 s (14 atoms, 3×3×3 k-mesh) to 31 s (28 atoms, 4 k-points, cell with vacuum) on 4 vCPUs (AMD EPYC), summing to 2.2 min.", "r²SCAN+rVV10 single point, 10 runs: from 13 s (28 atoms, 24 k-points) to 69 s (84 atoms, 6 k-points, cell with vacuum) on 16 vCPUs (AMD EPYC), summing to 4.7 min.", "r²SCAN+rVV10 single point with band energies, 4 runs (cell with vacuum): from 26 s (42 atoms, 9 k-points, bands at 7 k-points) to 2.1 min (84 atoms, 6 k-points, bands at 10 k-points) on 16 vCPUs (AMD EPYC), summing to 4.4 min.", "r²SCAN+rVV10 single point with band energies (14 atoms, 18 k-points, bands at 1 k-point): 9 s on 4 vCPUs (AMD EPYC).", "HSE06 single point with band energies (14 atoms, 18 k-points, bands at 2 k-points): 29 s on 16 vCPUs (AMD EPYC).", "HSE06 single point, 4 runs (cell with vacuum): from 35 s (28 atoms, 2 k-points) to 2.0 min (56 atoms, 2 k-points) on 16 vCPUs (AMD EPYC), summing to 4.5 min.", "Together these used 8.8 vCPU-hours.", "These runs were for 4 cuts of its faces together."]}}